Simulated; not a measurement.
{"formula": "SrRuO3", "space_group": "Cmcm", "property": "band gap and magnetic moments under pressure", "method": {"name": "r²SCAN, from cells of slightly less and more volume with the shape and atoms relaxed, at 0 K", "program": "dft", "known_error": "In our tests of r²SCAN on nine mostly stiff crystals without moments, the gap's dE/d ln V was on average 1.0 eV from the measured one and its dE/dP 7 meV per GPa, though a soft crystal's error per GPa can be many times that, and those tests say nothing of a magnet's slopes."}, "notes": ["The remaining notes are on the crystal's structure and ground state.", "r²SCAN can choose the wrong magnetic order, or give one to a crystal that really has none."], "caution": "Some of these results are doubtful; see the notes after them.", "structure": {"cell": {"a": 3.203, "b": 10.173, "c": 7.458}, "sites": [["Sr", "4c", 0, 0.2497, 0.25], ["Ru", "4a", 0, 0, 0], ["O", "4c", 0, 0.9441, 0.25], ["O", "8f", 0, 0.3784, 0.5447]], "relaxed_in": "r²SCAN", "starting_structure": "a calculated one from the Materials Project"}, "values": {"gap_slope_with_pressure_meV_per_GPa": -0.5, "gap_slope_with_log_volume_eV": 0.08, "least_direct_gap_slope_with_log_volume_eV": 0.0, "log_moment_slope_with_log_volume": 0.57, "hydrostatic_bulk_modulus_GPa": 165}, "measured": ["Measured on SrRuO3 (orthorhombic perovskite, Pnma): bulk modulus 192 GPa (powder, 300 K, high-pressure XRD equation of state)."], "ground_state": {"method": "r²SCAN", "program": "dft", "energy_above_hull_meV_per_atom": 33, "band_gap_eV": 0.53, "magnetic_order": "antiferromagnetic"}, "notes_on_the_results": {"notes": ["With 2% less and more volume (steps of 0.02 in ln V), and the shape and atoms relaxed, in the same magnetic order, the pressure changes by +3.43 and −3.15 GPa, which is a bulk modulus of 165 GPa. Each 1% of volume changes a by 0.28%, b by 0.50% and c by 0.22%.", "The r²SCAN gap changes by −1 meV when squeezed and by +2 meV when stretched, so dE/d ln V is 0.08 eV and dE/dP is −0.5 meV per GPa.", "The least direct gap changes by +1 meV when squeezed and by 0 meV when stretched, so its dE/d ln V is 0.00 eV and its dE/dP is 0.0 meV per GPa.", "The integral of the spin density's size, which is 0.31 μB per atom, changes by −1.16% when squeezed and by +1.11% when stretched, so d ln m/d ln V is 0.57.", "A slope of under 1 eV in the volume is within the method's error, so even its sign is unsure.", "The remaining notes are on the crystal's structure and ground state.", "The crystal lies 33 meV per atom above another structure of this formula, one from the Materials Project in space group Pnma.", "Without a U, the gap in r²SCAN of a compound with moments on an open d shell can be several times too narrow.", "The ground state leaves out spin–orbit coupling, which is strong on Ru, and can change or remove the moments, and with them the order and any gap."]}, "run_times": {"this_property": ["r²SCAN relaxation in a fixed cell, 7 runs (20 atoms, 168 k-points, spin-polarised): from 20 s (1 step) to 93 s (3 steps) on 16 vCPUs, summing to 4.2 min.", "r²SCAN single point with band energies, 3 runs (20 atoms, 168 k-points, spin-polarised): from 16 s (bands at 66 k-points) to 28 s (bands at 54 k-points) on 16 vCPUs (AMD EPYC), summing to 69 s.", "Together these used 85 vCPU-minutes."]}}